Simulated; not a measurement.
{"formula": "K2AgCu2Cl6", "space_group": "C2/m", "property": "plasma frequency and Fermi velocity", "method": {"name": "r²SCAN+U+rVV10 (U = 3 eV on Cu)", "program": "The DFT code and BoltzTraP2 26.3.1", "known_error": "In our tests on 28 metals, its plasma frequencies missed the measured ones by 13% in the median and were mostly too high, most of all in the magnets Fe and FeSn, at 1.7 and 2.6 times the measured."}, "notes": ["BoltzTraP2 interpolated the bands from 580 irreducible k-points. The sums over the Fermi surface are at 300 K, without spin–orbit coupling. The plasma frequency is Drude's, unscreened. All electrons are taken to have one mean free path λ, which isn't calculated. Correlations that make electrons heavier are left out."], "caution": "Some of these results are doubtful; see the notes after them.", "values": {"plasma_frequency_eV": 1.43, "rms_fermi_velocity_1e5_m_per_s": 2.92, "resistivity_times_mean_free_path_1e-16_ohm_m2": 71.2, "lowest_plasma_frequency_eV": 0.18, "highest_plasma_frequency_eV": 2.3, "resistivity_times_mean_free_path_along_best_axis_1e-16_ohm_m2": 27.5, "resistivity_times_mean_free_path_along_worst_axis_1e-16_ohm_m2": null}, "structure": {"cell": {"a": 12.971, "b": 6.902, "c": 6.859, "beta": 117.29}, "sites": [["K", "4i", 0.2312, 0, 0.6959], ["Ag", "2a", 0, 0, 0], ["Cu", "4i", 0.4411, 0, 0.2855], ["Cl", "4i", 0.2531, 0, 0.1665], ["Cl", "8j", 0.0523, 0.2508, 0.2953]], "relaxed_in": "r²SCAN+U+rVV10 (U = 3 eV on Cu)", "starting_structure": "a calculated one from the Alexandria database"}, "ground_state": {"method": "r²SCAN+U+rVV10", "program": "dft", "energy_above_hull_meV_per_atom": 58, "magnetic_order": "none"}, "notes_on_the_results": {"notes": ["The plasma frequency is 2.30 eV along b, 0.90 along c and 0.18 normal to the bc plane, with a root mean square of 1.43. On their own k-mesh, these sums have 0.23 states per eV and atom at the Fermi level.", "The resistivity times λ is 27.5 × 10⁻¹⁶ Ω m² along b, 183 along c and 3700 normal to the bc plane, with a harmonic mean of 71.2. A product of over 999 isn't given as a value, since it is only rough, and the k-mesh's noise can make it far too low.", "A plasma frequency under 0.2 eV may be mostly the k-mesh's noise.", "The remaining notes are on the crystal's structure and ground state.", "The ground state's Fermi level lies about 0.4 eV below a gap of about 2.5 eV, with 1 hole between them for every 11 atoms.", "The crystal comes out as a metal with its U, which suits insulators: a U favours moments, and an order of charges or orbitals that would open a gap can be missed."]}, "run_times": {"this_property": ["r²SCAN+U+rVV10 single point with band energies, 5 runs (11 atoms, 336 k-points): from 18 s (bands at 85 k-points) to 43 s (bands at 580 k-points) on 16 vCPUs (Intel Xeon), summing to 2.3 min.", "BoltzTraP2, band interpolation and Boltzmann transport, 3 runs (11 atoms, 2 bands): from 2 s (85 irreducible k-points) to 2 s (580 irreducible k-points) on 4 vCPUs (Intel Xeon), summing to 6 s.", "Together these used 37 vCPU-minutes."]}}